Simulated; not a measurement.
{"formula": "LiTeI4", "space_group": "Cccm", "property": "lattice thermal conductivity", "of": {"temperature_K": 600}, "method": {"name": "the phonons' Boltzmann equation with three-phonon, four-phonon and isotope scattering but none by electrons, and wave-like tunnelling between branches, on forces from r²SCAN+rVV10", "program": "The DFT code, phono3py 4.13 and FourPhonon 1.3, with our own scripts for the force constants", "known_error": "Our test against measurement left out runs that failed such a check."}, "notes": ["The crystal is taken as perfectly ordered, and any mixing of its elements on one kind of site, as in a solid solution, would usually lower the conductivity, and greatly if their masses differ widely.", "An element's sites are numbered in the order in which the structure lists them.", "The supercells' electrons are smeared by 0.2 eV, which weakens any anomaly that comes from the Fermi surface.", "Wavevectors q are in the reciprocal axes of the conventional cell.", "The values leave out spin–orbit coupling."], "caution": "Some of these results are doubtful; see the notes after them.", "values": {"conductivity_W_per_m_K": null}, "structure": {"cell": {"a": 8.667, "b": 11.728, "c": 8.595}, "sites": [["Li", "4a", 0, 0, 0.25], ["Te", "4e", 0.25, 0.25, 0], ["I", "8h", 0, 0.2529, 0.25], ["I", "8l", 0.2418, 0, 0]], "relaxed_in": "r²SCAN+rVV10", "starting_structure": "a guess, made by putting other elements into another crystal's structure, and relaxing or resizing it with learned potentials"}, "ground_state": {"method": "r²SCAN+rVV10", "program": "dft", "energy_above_hull_meV_per_atom": 34, "magnetic_order": "none"}, "notes_on_the_results": {"notes": ["The conductivity isn't settled, since the fitted force constants miss the harmonic forces by 6.0%, where the limit is 5%. That is a failure of the fit, which in a magnet or a metal can come of the electrons changing their state as the atoms move.", "In displacements as large as thermal motion's at 600 K the cubic forces are 33.5% of the harmonic ones, and we trust force constants of the lattice at rest only up to 30%. Its phonons' widths are on average 30.9% of their frequencies, counting none as over 100%, where we trust this perturbation theory only up to 8%. The solution itself came to 0.41 W/(m K), as a mean over directions. That and the figures below may be far off, and count as no values. In our tests, crystals that were too anharmonic mostly came out at 0.4 to 0.9 times their measured conductivities, but CuI at 4 times. The force constants were fitted to the forces in 118 randomly displaced supercells, without the long-range forces of Born charges, which need a gap.", "By direction, the solution came to 0.48 W/(m K) along a, 0.27 along b and 0.47 along c.", "In r²SCAN+rVV10 the crystal has no gap, or one of under 0.1 eV. Heat that electrons carry, which is most of a good metal's, is left out, and so is their scattering of phonons. In our test, InAs, InSb and black phosphorus, whose calculated gaps are under 0.1 eV, came within 13% of their measured conductivities. Cu, TiC and θ-TaN came within 15% of the lattice's part in published calculations that have that scattering, but W was 4 times as high. Al was about 2 to 3.5 times as high as published even without it. TiN, HfN, TaC and NbC, which were checked for their high values, were 4 to 9 times as high as published lattice parts.", "The heat capacity is 1.13 MJ/(m³ K). In displacements as large as classical thermal motion's, the cubic forces are 34% of the harmonic ones. The strongest bonds set that figure, which says little of a loosely held atom. Over all the modes, most of which carry little heat, the phonons' widths are on average 30.9% of their frequencies. Four-phonon collisions make 20% of the scattering of those that carry the heat.", "Half of the heat is carried by phonons below 35 cm⁻¹, and nine tenths below 104, in a spectrum that reaches 227. Half is carried by free paths of over 1.2 nm, in modes that hold 5.3% of the heat capacity. Half is carried by phonons that are faster than 1.5 km/s, and half by those that live longer than 1.4 ps. These medians follow whichever modes still carry the heat, so more scattering can raise them.", "By frequency, in steps of 20 cm⁻¹ from zero, the shares of the heat are 27, 26, 11, 8, 14 and 11%, with 2% above 120. By branch, counted from the lowest at each wavevector, the first 6 carry 21, 18, 12, 2, 2 and 1%, and the other 30 together 44%.", "These are the 8 modes with the largest shares of the heat on this mesh of 810 wavevectors, each with its number of equivalent wavevectors, its frequency, speed and lifetime, and their joint share: branch 3 at q = (0, 1/5, 0), ×2, 13 cm⁻¹, 2.2 km/s, 20 ps, 2.4%; branch 1 at q = (1/9, 0, 1/9), ×4, 8 cm⁻¹, 1.6 km/s, 26 ps, 2.1%; branch 2 at q = (0, 1/5, 0), ×2, 10 cm⁻¹, 1.6 km/s, 33 ps, 2.0%; branch 1 at q = (1/9, 1/5, 1/9), ×8, 12 cm⁻¹, 1.4 km/s, 13 ps, 1.6%; branch 1 at q = (1/9, 0, 0), ×2, 6 cm⁻¹, 1.4 km/s, 44 ps, 1.4%; branch 2 at q = (1/9, 0, 1/9), ×4, 9 cm⁻¹, 1.4 km/s, 23 ps, 1.3%; branch 2 at q = (0, 0, 1/9), ×2, 6 cm⁻¹, 1.4 km/s, 37 ps, 1.3%; branch 1 at q = (0, 1/5, 0), ×2, 8 cm⁻¹, 1.5 km/s, 22 ps, 1.1%. The modes nearest Γ also stand for the longer waves that the mesh misses, so their shares, and those of the lowest frequencies, depend on the mesh. The four-phonon rates are sampled at random, so the lifetime and share of a mode that is scattered mostly that way can be far off.", "It would be 16% higher without four-phonon scattering, the same with one isotope of each element, and 1% lower by relaxation times, which treat every collision as resisting the flow. Tunnelling between modes gives 44% of it, or 0.18 W/(m K), which is left out of the shares of the heat above. Our own correction for the longest sound waves, which phono3py's mesh samples poorly, gives 4% of the conductivity. In grains of 100 nm, whose walls scatter every phonon, it is 0.39 W/(m K), or 95% as much. That includes 0.18 W/(m K) of tunnelling, which was calculated again with the walls' scattering added to the modes' widths. Of the heat in those grains, tunnelling aside, half is carried below 40 cm⁻¹ and nine tenths below 105, and the lowest three branches carry 47%. With tunnelling, the conductivity within such a grain is 0.47 W/(m K) along a, 0.25 along b and 0.46 along c. Tunnelling isn't calculated again for the mean values without four-phonon scattering and with one isotope of each element, but is held at 0.18 W/(m K).", "By the fitted force constants, the lowest optical mode at Γ is 35 cm⁻¹, with 100% of its kinetic energy on I (100% on I1); and the lowest mode of the waves that double the cell, at q = (0, 0, 1/2), is 24 cm⁻¹, with 81% of its kinetic energy on I (77% on I1) and 18% on Te. Under 40 cm⁻¹ the fit can be off by tens of cm⁻¹, and can hide a weak instability. A mode can be low because its atoms are heavy, so these shares needn't show which atom is held most loosely.", "At 600 K its phonons are strongly damped. Heat then also shifts their frequencies, which is left out, and can change the value by a third or more.", "Its harmonic spectrum, by frozen waves, isn't settled, since in the runs for the forces the crystal didn't keep the energy or the gap with which it relaxed. So its stability isn't known, and the same may have spoilt the numbers here.", "The remaining notes are on the crystal's structure and ground state.", "In our runs, under 1% of the halogen-rich crystals that began from a measured structure were metals without moments. So the real crystal may distort, split its valences or take moments, and have a gap, though HSE06 seldom opened one in such a metal's own structure."]}, "run_times": {"this_property": ["Drawing of randomly displaced supercells: 1 s on 4 vCPUs (AMD EPYC).", "r²SCAN+rVV10 single point, 122 runs: from 15 s (36 atoms, 18 k-points) to 2.1 min (60 atoms, 20 k-points) on 16 vCPUs, summing to 87 min.", "phono3py and FourPhonon, phonon Boltzmann transport with three-phonon scattering and randomly sampled four-phonon processes, after a fit of force constants to given forces (12 atoms, 810 three-phonon q-points): 5.1 min on 16 vCPUs (AMD EPYC).", "Together these used 24 vCPU-hours."]}}